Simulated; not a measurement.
{"formula": "La6IrPt5", "space_group": "C2/m", "property": "Bader charges", "method": {"name": "r²SCAN, with Bader's analysis of the density", "program": "our DFT code", "known_error": "In our tests on over 100 crystals, our DFT code's and VASP's mean charges of an element differed by 0.01 e in the median, and by about 0.3 e at most, in perchlorates, where our DFT code's match a calculation with all the electrons."}, "notes": ["A Bader charge is not an oxidation state: in a salt it's usually smaller, and in an alloy it also counts how the atoms share the space.", "Our own script averages the atoms' charges, and gives any maximum of the density on a bond between two like atoms of a non-metal or metalloid to those atoms.", "Electrons between the atoms, as in an electride, count as an atom's unless the density has a maximum there.", "The values leave out spin–orbit coupling."], "structure": {"cell": {"a": 7.337, "b": 12.681, "c": 7.331, "beta": 109.49}, "sites": [["La", "4i", 0.2425, 0, 0.7526], ["La", "8j", 0.2438, 0.1625, 0.2445], ["Ir", "2a", 0, 0, 0], ["Pt", "2d", 0, 0.5, 0.5], ["Pt", "4g", 0, 0.3339, 0], ["Pt", "4h", 0, 0.1702, 0.5]], "relaxed_in": "r²SCAN", "starting_structure": "a calculated one from the Alexandria database"}, "values": {"mean_charges_e": {"La": 1.54, "Ir": -1.73, "Pt": -1.5}, "mean_basin_volumes_Å3": {"La": 21.6, "Ir": 31.7, "Pt": 32.1}}, "ground_state": {"method": "r²SCAN", "program": "our DFT code", "energy_above_hull_meV_per_atom": 38, "magnetic_order": "none"}, "run_times": {"this_property": ["Our DFT code, r²SCAN single point with Bader charges (12 atoms, 288 k-points): 28 s on 16 vCPUs (Intel Xeon)."]}}